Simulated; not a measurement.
{"formula": "TiSnSe2", "space_group": "R-3m", "property": "relaxed structure and formation energy", "method": {"name": "r²SCAN", "program": "dft", "known_error": "On compounds other than oxides and halides in our tests, it missed measured formation enthalpies by 0.06 eV per atom and volumes by 1.6% on average. Its competing phases and elements may have used any of our builds. Put on one zero, their energies agreed within 0.13 meV per atom in nine of ten, but about one magnetic run in fifty ended in another state."}, "notes": ["A learned potential took the relaxation's first steps, and DFT finished it. No distortion of lower symmetry was looked for, except any that an order of spins or orbitals brings, so the crystal may be unstable against one.", "The values with spin–orbit coupling rest on a further run, with no atom moved and the spins started along c. All the others leave it out.", "The hull is built from a list of measured and predicted phases of these elements, in the same method. Most of those were relaxed by a learned potential and then loosely by DFT, which in a few left the potential's cell as it was.", "In our tests the cohesive energies of 22 transition metals missed by 0.4 eV per atom on average, and a compound carries its elements' errors in proportion.", "The states at the Fermi level are averaged over about 0.1 eV.", "Our list of phases has no other structure of this formula, so none was compared.", "Without a U, r²SCAN can turn an insulating sulfide or selenide with moments into a metal, as r²SCAN did GaV₄S₈ in our tests, though most such metals had no gap in HSE06 either."], "caution": "Some of these results are doubtful; see the notes after them.", "values": {"formation_energy_eV_per_atom": -0.902, "energy_above_hull_meV_per_atom": 71, "cohesive_energy_eV_per_atom": 4.15, "band_gap_eV": 0.0, "states_at_fermi_level_per_eV_per_atom": 0.47, "unenhanced_sommerfeld_coefficient_mJ_per_K2_per_mol_of_atoms": 1.11, "density_g_per_cm3": 5.57, "volume_Å3_per_atom": 24.2, "magnetic_order": "antiferromagnetic", "kind_of_order_is_decided_in_this_method": false, "net_moment_μB_per_formula_unit": 0.0, "formation_energy_with_spin_orbit_eV_per_atom": -0.899, "band_gap_with_spin_orbit_eV": 0.0, "states_at_fermi_level_with_spin_orbit_per_eV_per_atom": 0.46, "dimensions_of_bonding": 3, "is_polar": false, "nearest_neighbours_Å": {"Ti–Se": 2.55, "Sn–Se": 2.95}, "neighbours": {"Ti": "6 Se at 2.55 Å [TiSe₆ octahedron]", "Sn": "2 Se at 2.95 Å (180° apart) and 6 Sn at 3.53 Å", "Se": "3 Ti at 2.55 Å and 1 Sn at 2.95 Å"}, "shortest_distances_of_other_pairs_Å": {"Ti–Ti": 3.53}, "lowest_mixture_of_other_formulas": [{"formula": "TiSe2", "space_group": "P-3m1", "share_of_atoms": 0.75, "formation_energy_eV_per_atom": -1.297, "structure_is_from": "the Materials Project"}, {"formula": "Sn", "share_of_atoms": 0.25}], "energy_above_that_mixture_meV_per_atom": 71}, "structure": {"cell": {"a": 3.531, "c": 26.896}, "sites": [["Ti", "3a", 0, 0, 0], ["Sn", "3b", 0, 0, 0.5], ["Se", "6c", 0, 0, 0.3905]], "relaxed_in": "r²SCAN", "before_relaxation": {"source": "a calculated one from the Alexandria database", "space_group": "R-3m", "cell": {"a": 3.507, "c": 27.255}, "sites": [["Ti", "3a", 0, 0, 0], ["Sn", "3b", 0, 0, 0.5], ["Se", "6c", 0, 0, 0.3908]]}}, "notes_on_the_results": {"notes": ["Through its 6 Se, Ti shares edges with 6 Ti. That count leaves out Sn.", "The formation energy is relative to ω-Ti (lower in r²SCAN than its usual form), grey Sn and trigonal Se.", "The magnetic order is undecided, since the lowest states are too close to rank with confidence. DFT often gives a metal weak moments that the real one lacks, so this one's may not be real."]}, "run_times": {"relaxation_and_ground_state": ["The learned potential PET-MAD, first guess at the structure, which DFT may not use (4 atoms): 10 s on 4 vCPUs (AMD EPYC).", "r²SCAN single point, 15 runs: from 5 s (4 atoms, 121 k-points, spin-polarised, light settings) to 12 s (8 atoms, 72 k-points, spin-polarised, light settings) on 4 vCPUs (AMD EPYC), summing to 1.9 min.", "r²SCAN single point, 3 runs (8 atoms, spin-polarised): from 7 s (200 k-points, light settings) to 19 s (1,323 k-points) on 16 vCPUs (AMD EPYC), summing to 34 s.", "r²SCAN relaxation (4 atoms, 432 k-points, spin-polarised, 5 steps): 17 s on 4 vCPUs (AMD EPYC).", "r²SCAN relaxation, 2 runs (4 atoms, spin-polarised): 26 s (2,646 k-points, 4 steps) and 30 s (2,700 k-points, 5 steps) on 16 vCPUs (AMD EPYC).", "r²SCAN single point with band energies (8 atoms, 1,323 k-points, bands at 148 k-points, spin-polarised): 25 s on 16 vCPUs (AMD EPYC).", "r²SCAN single point with density of states (8 atoms, 121 k-points, 968-point k-mesh for the density of states, spin-polarised): 11 s on 16 vCPUs (AMD EPYC).", "r²SCAN+SOC single point with density of states (8 atoms, 121 k-points, 968-point k-mesh for the density of states): 24 s on 16 vCPUs (AMD EPYC).", "Together these used 49 vCPU-minutes."]}}